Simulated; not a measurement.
{"fragment": "Mo(CO)5", "formula": "MoC5O5", "face": "Mo₅Si₃(110)", "about": "Part of a network of reactions for the thermal atomic layer deposition of Mo5Si3 on itself. The slab was cut from the crystal at rev-vdW-DF2's lattice (a = 9.661, c = 4.905 Å), and is 6.8 Å thick, with its lowest 39% of atoms held and Si outermost. In rev-vdW-DF2 it had the lowest surface energy of 18 endings of 3 low-index faces that aren't polar, each in its smallest cell, at chemical potentials midway between those of the film's equilibria with its two neighbouring solids. In rev-vdW-DF2's tests of this slab with Cl, CO and an adatom, a finer k-mesh than the energies' moved an energy of adsorption by up to 0.01 eV (0.7%), a wider cell (where the site was the same) by 0.010 eV (0.5%), and more held layers by 0.11 eV (5.8%), where the percentages are of those energies' mean size.", "method": "Plane-wave PAW DFT. rev-vdW-DF2 made the structures and vibrations, from starts that learned potentials proposed, and r²SCAN+rVV10, optB88-vdW and RPBE are single points on those structures. optB88-vdW is close kin to rev-vdW-DF2, so their agreement shows little, and RPBE has no dispersion, so it binds large fragments too weakly. A star marks what is adsorbed. Each fragment is alone in its cell on a clean face, where a film that grows is crowded and rough. Energies are electronic, with no zero-point energy unless they say so. The slab is Mo50Si40, with its lowest 35 atoms held, in a cell of 1.68 nm² by 25 Å, with a dipole correction. Its k-mesh is 2×2 shifted for structures and 3×3 shifted for energies, which are extrapolated from a Gaussian smearing of 0.2 eV. Each energy had a search for lower electronic states. rev-vdW-DF2's also tested for a magnet, and the other methods have spin only where it found one. Free molecules and solids were relaxed in rev-vdW-DF2 too, in cells and meshes of their own, and each method has one cutoff for them and the slab. Atoms count as bonded within 1.22 times the sum of their covalent radii plus 0.1 Å, and hollows of different stacking aren't told apart. Wavenumbers are with the slab held still, so by the reduced mass the stretch of a bond to one of its atoms is too low, by up to about half where that atom is much the lighter.", "search": "The learned potential PET-MAD relaxed 112 starts, which were made by docking it at random sites. It then tried 96 changes to the lowest. Another learned potential relaxed 144 more starts. DFT relaxed 4 of the proposed structures.", "known_errors": ["Against 9 binding energies of H, O and small molecules on Ru, Rh and Ir, derived from measurements, the mean absolute error was 0.33 eV (29% of the mean size) in rev-vdW-DF2, 0.49 (43%) in r²SCAN+rVV10, 0.33 (29%) in optB88-vdW and 0.29 (25%) in RPBE. In rev-vdW-DF2, all of them were too strong. RPBE's error is mostly that of NH₃ and two alkanes, which it binds too weakly or not at all. In rev-vdW-DF2, 7 differences between them of over 0.2 eV (0.61 on average) were 25% off, and 100% had the right sign. So rev-vdW-DF2 missed our pass mark (0.2 eV and 25%, with differences under 50% off and 85% right in sign). Trends between faces are barely tested. No measured case had a halogen, a precursor or a large ligand, or was on Mo or a compound.", "In all 26 whole reactions that were checked against tabulated enthalpies (of metal halides, carbonyls and RuO₄), all four methods put the way from the gaseous precursor to the film too far uphill, by a mean 1.6 to 1.9 eV a molecule (47% to 57% of the mean size). Their spread doesn't show this error, and how it's shared among the steps is unknown.", "A random 75 early fragments were searched again, about three times as hard and from another seed. In rev-vdW-DF2 that found a state over 0.1 eV lower (3% of a mean formation energy) in 6 of them, by at most 0.8 eV. The larger ones among them had had about 50 to 65 starts on PET-MAD, where later ones have 112."], "first_starts_that_became_something_else_on_PET-MAD": {"Mo(CO)4* + CO*": 12, "Mo(CO)3* + 2 CO*": 7, "Mo(OCCO)(CO)3*": 6, "Mo(OCCO)(CO)2* + CO*": 1, "others": 4}, "formation_energy_eV": {"reaction": "Mo(solid) + 5 CH4(g) + 5 H2O(g) → Mo(CO)5* + 15 H2(g)", "rev-vdW-DF2": 7.63, "r²SCAN+rVV10": 8.85, "optB88-vdW": 7.07, "RPBE": 9.21, "range": "2.14 eV, 26% of their mean size (1.78 eV without RPBE)", "signs": "agree"}, "in_rev-vdW-DF2": {"bonded": "Mo to 1 Mo and 2 Si; C to 2 Mo", "bonds_to_the_slab_Å": {"Mo1–Si(s)": [2.68, 2.7], "Mo1–Mo(s)": [3.19], "C10–Mo(s)": [2.03, 2.19]}, "own_bonds_Å": {"Mo1–C2": 2.05, "C2–O3": 1.15, "Mo1–C4": 2.06, "C4–O5": 1.15, "Mo1–C6": 1.98, "C6–O7": 1.16, "Mo1–C8": 2.02, "C8–O9": 1.15, "Mo1–O11": 2.29, "C10–O11": 1.23}, "bader_charge_e": -0.6, "bader_charges_e": {"Mo1": 1.24, "C2": 0.85, "O3": -1.1, "C4": 0.86, "O5": -1.1, "C6": 0.78, "O7": -1.12, "C8": 0.89, "O9": -1.08, "C10": 0.3, "O11": -1.13}, "work_function_eV": {"clean": 4.94, "with_it": 5.04}, "d_band_centre_of_the_bonded_atoms_when_clean_eV": -0.32, "largest_move_of_a_slab_atom_Å": 0.16, "wavenumbers_cm-1": "16 44 47 50 64 88 90 94 100 101 132 142 283 348 369 378 390 402 405 422 430 436 455 490 515 526 552 577 1517 1943 1953 1981 2026", "poses_and_their_eV_above_it_on_the_structures_mesh": [["Mo to 1 Mo and 2 Si; C to 2 Mo", 0.0], ["Mo to 1 Mo and 2 Si; C to 2 Mo; O to 1 Mo", 0.15]], "structure_Å": "Mo1 0.00 0.00 2.12; C2 1.84 0.83 2.49; O3 2.88 1.16 2.86; C4 -1.54 -1.35 2.37; O5 -2.27 -2.18 2.67; C6 -1.03 1.64 2.53; O7 -1.62 2.59 2.83; C8 0.02 -0.16 4.13; O9 -0.03 -0.17 5.28; C10 1.25 -2.08 0.71; O11 1.22 -1.93 1.93; Mo(s) 0.50 -0.83 -0.92; Si(s) -1.61 0.36 0.01; Si(s) 0.59 1.58 0.02; Mo(s) 1.83 -3.22 -0.87"}, "notes_on_the_results": {"doubts": ["It has a ligand that touches its Mo only by another atom than the usual C, which is 2.81 Å away."]}, "run_times": ["a search for a fragment's poses with the learned potential PET-MAD (101 atoms): 1,159 s on 16 vCPUs (Intel Xeon).", "relaxations with a learned potential, and not DFT (101 atoms): 63 s on one shared H100.", "rev-vdW-DF2 relaxation of a slab, 5 runs (90 to 101 atoms): 49 to 566 s each on 16 vCPUs (AMD EPYC, Intel Xeon).", "rev-vdW-DF2 single point on a slab, with a search for lower electronic states, 3 runs (90 to 101 atoms): 79 to 877 s each on 16 vCPUs (AMD EPYC, Intel Xeon).", "r²SCAN+rVV10 single point on a slab, with a search for lower electronic states, 2 runs (90 to 101 atoms): 182 to 265 s each on 16 vCPUs (AMD EPYC).", "optB88-vdW single point on a slab, with a search for lower electronic states, 2 runs (90 to 101 atoms): 197 to 248 s each on 16 vCPUs (Intel Xeon).", "RPBE single point on a slab, with a search for lower electronic states, 2 runs (90 to 101 atoms): 86 to 255 s each on 16 vCPUs (AMD EPYC, Intel Xeon).", "rev-vdW-DF2 force constants of an adsorbate by finite differences in the DFT code, 2 runs (101 atoms): 3,314 to 4,734 s each on 16 vCPUs (Intel Xeon)."]}